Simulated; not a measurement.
{"material": "amorphous SiO₂/largely crystalline HfO₂ with an oxide layer of 75% B and 25% Ce", "family": "dipole layers between amorphous silica and largely crystalline hafnia", "design": {"dopant": "B", "codopant": "Ce", "share": 25}, "added_cations_1e14_per_cm2": {"B": 5.44, "Ce": 1.81}, "method": "Learned potentials made this structure. NEP89 quenched the two films, and PET-MAD relaxed them, and then, with every mass set to 25 u, melted the middle of the stack at 5000 K, held it at 3200 K for 4.5 ps, cooled it to 1400 K in 9 ps and then to 100 K, and relaxed it. r²SCAN at 500 eV (PAW, Γ point, dipole correction) then relaxed it for up to 12 steps, towards 0.12 eV/Å. Atoms tagged 0 stayed where the potentials put them, and those tagged 2 moved as one body. The undoped stacks' and crystalline oxides' values were calculated beforehand in the DFT code, with the same PAW files. A threshold shift is the vacuum step of a blank, which is the same stack with a layer of HfO₂, less this stack's.", "check_against_measurements": "This method missed its check: for six elements, differences between mean shifts were 0.32 V off, where 0.25 was allowed and predicting no change gives 0.44. That supports a large change's direction, and not its size. The other quantities are unchecked. No measured shift was compared for B. No measured shift was compared for Ce.", "limits": "There is no silicon channel, gate metal or fixed charge, and the layer was put at the interface by hand. The potentials have no explicit long-range electrostatics. PET-MAD's energies favour large dipoles more than r²SCAN's do, so it probably exaggerates differences between layers. The slab's free faces can set its gap. The melt's height is fixed by an assumed volume for each oxide, which the added thickness mostly repeats.", "note": "This is one small glass. Its step scatters from glass to glass by 0.6 to 1.2 V, depending on the layer, so only the mean of many is a prediction. A state's shares are as the DFT code divides it among the atoms, and another division would give other shares.", "zero_of_the_shifts": "The blank only adds HfO₂ to HfO₂, which should shift nothing, yet its vacuum step lies 0.26 ± 0.05 V from that of the stack with no layer, for an unknown cause. So the zero of these shifts is unsure by about that much, and those from the blank were mostly more negative than the measured ones.", "threshold_shift_of_all_cells_V": {"mean": -0.508, "standard_error": 0.073, "cells": 122, "mean_from_the_stack_with_no_layer": -0.241}, "r2SCAN": {"vacuum_step_hafnia_less_silica_eV": -1.098, "slab_gap_eV": 1.198, "highest_filled_state_shares": {"Si": 0.0, "O": 0.94, "Hf": 0.04, "B": 0.01, "Ce": 0.0}, "lowest_empty_state_shares": {"Si": 0.0, "O": 0.05, "Hf": 0.0, "B": 0.0, "Ce": 0.95}, "threshold_shift_V": -0.295, "largest_force_left_eV_per_angstrom": 0.082, "dopants": {"B": {"effective_coordination_number": 3.12, "oxygen_bond_angstrom": 1.389, "share_of_its_oxygens_on_Si": 0.17, "share_of_its_oxygens_on_Hf": 0.72}, "Ce": {"effective_coordination_number": 4.91, "oxygen_bond_angstrom": 2.202, "share_of_its_oxygens_on_Si": 0.5, "share_of_its_oxygens_on_Hf": 0.4}}, "Si_O_Si_bridges": 44, "oxygens_on_one_Si": 8, "O_O_bonds": 0}, "structure_from_the_learned_potentials": {"cell_angstrom": [10.5, 10.5, 29.0], "elements": "Si O O O O O O O O O Si Si O Si O O O O O Si O O Si Si Si O O Si O O O O O Si Si Si Si O O O Si O Si O O Si O Si O O O O O O O Si Si O O Si O Si Si O O Si O O O O O Si Hf Hf O Hf Hf O O O Hf O Hf O O O O O O O O O O O Hf Hf O O O O O O O O O O O Hf O O O Hf O Hf Hf O Hf O O Hf O Hf Hf O O Hf O O Hf O O Hf Hf O Hf O O O Hf O Hf O O Hf O B O O O O B O Ce O O B O B Ce B B O O O O", "tags": "010010000000111110100001100110100011110101010110101010110010011000011110111212122212222222211122112221121221121212111212122211122111212111121221111111111111111111111", "positions_angstrom": [[1.001, 0.464, 6.395], [0.462, 8.88, 10.175], [0.733, 9.462, 5.768], [10.414, 1.648, 6.054], [1.467, 7.318, 12.182], [9.079, 9.995, 8.732], [3.467, 5.588, 7.607], [7.79, 6.24, 5.407], [2.524, 7.428, 5.782], [0.857, 7.606, 7.72], [3.625, 1.691, 6.859], [9.263, 5.832, 5.99], [8.364, 1.885, 12.665], [0.538, 9.748, 14.231], [6.321, 0.508, 11.904], [8.922, 4.561, 12.568], [3.792, 3.459, 12.252], [1.061, 4.887, 7.957], [0.724, 0.309, 13.01], [0.24, 6.236, 8.35], [2.949, 3.075, 7.346], [9.174, 3.035, 8.087], [0.988, 7.881, 6.118], [8.472, 5.574, 11.374], [3.42, 2.814, 10.816], [4.939, 6.402, 5.459], [7.831, 2.153, 6.029], [0.862, 1.355, 11.756], [0.574, 6.286, 9.893], [4.55, 7.909, 7.539], [6.052, 3.014, 12.604], [6.599, 3.22, 8.087], [0.977, 0.293, 8.001], [2.572, 4.368, 8.22], [7.004, 1.978, 11.814], [0.084, 10.23, 9.302], [9.383, 3.062, 13.059], [7.487, 8.84, 10.532], [10.41, 6.859, 5.397], [5.558, 8.423, 12.207], [3.802, 6.824, 6.574], [7.523, 2.402, 10.322], [9.294, 2.764, 6.463], [8.299, 4.78, 9.933], [5.089, 1.95, 6.191], [6.486, 7.666, 11.089], [2.869, 3.95, 9.775], [7.906, 3.385, 9.064], [2.344, 1.644, 11.163], [3.947, 0.714, 8.092], [0.06, 10.242, 15.731], [9.305, 6.053, 7.614], [0.033, 0.864, 10.452], [6.349, 5.993, 7.569], [0.278, 2.774, 12.275], [5.062, 9.996, 11.879], [7.565, 9.588, 9.063], [6.233, 4.165, 5.632], [1.926, 8.948, 14.463], [6.339, 5.727, 5.962], [6.504, 0.295, 8.837], [4.965, 0.654, 9.324], [0.409, 7.462, 10.989], [2.498, 0.951, 5.947], [7.126, 8.416, 8.044], [6.422, 2.822, 6.5], [9.533, 4.225, 5.738], [9.509, 2.966, 14.651], [5.598, 7.166, 9.837], [4.725, 2.062, 10.143], [4.535, 9.964, 10.34], [5.906, 7.376, 8.274], [0.08, 0.956, 17.49], [8.93, 3.24, 19.327], [0.01, 7.193, 19.701], [8.845, 7.232, 23.174], [5.514, 8.313, 19.493], [1.841, 8.486, 21.59], [3.866, 6.958, 19.453], [1.844, 0.512, 21.784], [3.594, 9.898, 22.073], [5.344, 8.486, 21.592], [5.613, 2.939, 19.513], [0.097, 6.082, 23.597], [3.594, 3.276, 23.544], [8.844, 5.76, 21.788], [0.094, 8.522, 23.546], [5.342, 3.236, 21.588], [7.09, 3.274, 23.544], [7.093, 8.525, 23.549], [3.595, 0.835, 23.598], [1.58, 7.726, 17.728], [3.437, 1.678, 19.605], [3.848, 0.173, 16.522], [3.594, 4.647, 22.073], [0.094, 9.897, 22.076], [3.804, 4.519, 19.872], [9.047, 4.531, 17.891], [0.095, 3.274, 23.542], [7.093, 0.835, 23.603], [1.844, 3.237, 21.588], [7.126, 9.74, 19.845], [0.372, 2.164, 19.108], [3.595, 6.085, 23.6], [1.885, 0.078, 18.49], [8.843, 8.487, 21.592], [5.346, 0.511, 21.784], [9.154, 8.555, 16.11], [4.026, 8.23, 16.551], [5.343, 5.761, 21.785], [7.421, 8.101, 15.189], [7.094, 9.897, 22.078], [9.948, 8.55, 14.054], [1.846, 7.232, 23.172], [4.226, 2.068, 16.325], [0.615, 2.421, 16.271], [7.268, 0.475, 18.09], [8.843, 0.51, 21.789], [5.604, 9.55, 17.796], [5.345, 1.982, 23.172], [7.037, 7.226, 19.603], [8.844, 1.983, 23.173], [5.344, 7.232, 23.174], [7.092, 6.086, 23.598], [3.523, 9.745, 19.883], [2.977, 6.528, 16.942], [8.847, 7.36, 17.714], [0.095, 0.835, 23.599], [1.845, 1.984, 23.171], [10.385, 6.751, 15.959], [8.766, 1.82, 17.763], [1.582, 8.63, 19.479], [7.093, 4.648, 22.073], [1.74, 5.12, 17.937], [0.095, 4.648, 22.072], [3.938, 10.176, 12.983], [7.008, 4.274, 19.875], [5.783, 2.041, 17.591], [8.803, 8.359, 19.479], [1.847, 5.762, 21.781], [10.364, 5.955, 18.084], [3.59, 8.526, 23.543], [8.843, 3.236, 21.589], [1.934, 3.414, 19.161], [0.003, 9.685, 20.026], [4.115, 5.645, 19.075], [7.161, 1.771, 19.713], [9.469, 6.877, 11.568], [2.854, 6.429, 14.957], [7.074, 6.32, 11.744], [4.684, 9.53, 16.643], [0.123, 4.492, 19.924], [3.856, 8.334, 14.177], [9.115, 9.811, 17.938], [0.86, 4.387, 14.856], [2.977, 0.445, 19.273], [2.986, 2.941, 17.468], [6.833, 9.288, 15.458], [0.674, 6.41, 14.1], [0.197, 3.28, 15.308], [4.776, 3.071, 13.157], [7.604, 10.252, 16.041], [4.519, 2.785, 14.453], [5.491, 9.524, 15.299], [4.511, 5.438, 17.797]]}, "structure_after_r2SCAN": {"cell_angstrom": [10.5, 10.5, 29.0], "elements": "Si O O O O O O O O O Si Si O Si O O O O O Si O O Si Si Si O O Si O O O O O Si Si Si Si O O O Si O Si O O Si O Si O O O O O O O Si Si O O Si O Si Si O O Si O O O O O Si Hf Hf O Hf Hf O O O Hf O Hf O O O O O O O O O O O Hf Hf O O O O O O O O O O O Hf O O O Hf O Hf Hf O Hf O O Hf O Hf Hf O O Hf O O Hf O O Hf Hf O Hf O O O Hf O Hf O O Hf O B O O O O B O Ce O O B O B Ce B B O O O O", "tags": "010010000000111110100001100110100011110101010110101010110010011000011110111212122212222222211122112221121221121212111212122211122111212111121221111111111111111111111", "positions_angstrom": [[1.001, 0.464, 6.395], [0.457, 8.914, 10.125], [0.733, 9.462, 5.768], [10.414, 1.648, 6.054], [1.29, 7.437, 12.18], [9.079, 9.995, 8.732], [3.467, 5.588, 7.607], [7.79, 6.24, 5.407], [2.524, 7.428, 5.782], [0.857, 7.606, 7.72], [3.625, 1.691, 6.859], [9.263, 5.832, 5.99], [8.527, 2.035, 12.733], [0.82, 10.26, 14.272], [6.524, 0.592, 11.884], [8.873, 4.68, 12.469], [3.941, 3.61, 12.17], [1.061, 4.887, 7.957], [0.942, 0.749, 13.008], [0.24, 6.236, 8.35], [2.949, 3.075, 7.346], [9.174, 3.035, 8.087], [0.988, 7.881, 6.118], [8.37, 5.661, 11.298], [3.547, 2.937, 10.758], [4.939, 6.402, 5.459], [7.831, 2.153, 6.029], [0.954, 1.591, 11.622], [0.585, 6.3, 9.894], [4.55, 7.909, 7.539], [6.211, 3.143, 12.507], [6.599, 3.22, 8.087], [0.977, 0.293, 8.001], [2.572, 4.368, 8.22], [7.191, 2.064, 11.833], [0.083, 10.266, 9.294], [9.54, 3.28, 12.945], [7.449, 8.885, 10.537], [10.41, 6.859, 5.397], [5.564, 8.578, 12.224], [3.802, 6.824, 6.574], [7.681, 2.377, 10.314], [9.294, 2.764, 6.463], [8.166, 4.833, 9.88], [5.089, 1.95, 6.191], [6.432, 7.737, 11.103], [2.947, 4.066, 9.761], [7.906, 3.385, 9.064], [2.442, 1.793, 11.041], [3.947, 0.714, 8.092], [0.435, 10.847, 15.764], [9.305, 6.053, 7.614], [0.095, 0.918, 10.428], [6.349, 5.993, 7.569], [0.326, 3.041, 11.978], [5.204, 10.178, 11.849], [7.565, 9.588, 9.063], [6.233, 4.165, 5.632], [2.168, 9.354, 14.39], [6.339, 5.727, 5.962], [6.504, 0.295, 8.837], [4.993, 0.725, 9.299], [0.305, 7.51, 10.929], [2.498, 0.951, 5.947], [7.126, 8.416, 8.044], [6.422, 2.822, 6.5], [9.533, 4.225, 5.738], [9.908, 3.269, 14.499], [5.56, 7.23, 9.842], [4.823, 2.165, 10.066], [4.564, 10.092, 10.376], [5.906, 7.376, 8.274], [0.4, 1.722, 17.517], [9.282, 4.142, 19.31], [0.318, 8.195, 19.74], [9.171, 8.286, 23.154], [5.819, 9.34, 19.498], [2.168, 9.54, 21.569], [4.211, 7.91, 19.406], [2.171, 1.566, 21.764], [3.92, 10.952, 22.053], [5.67, 9.54, 21.571], [5.964, 4.04, 19.456], [0.423, 7.136, 23.577], [3.92, 4.329, 23.524], [9.17, 6.814, 21.767], [0.42, 9.576, 23.526], [5.669, 4.29, 21.568], [7.416, 4.328, 23.523], [7.42, 9.579, 23.529], [3.922, 1.889, 23.578], [1.939, 8.654, 17.778], [3.7, 2.647, 19.618], [4.096, 1.074, 16.595], [3.921, 5.701, 22.053], [0.42, 10.951, 22.055], [4.123, 5.498, 19.918], [9.381, 5.406, 17.872], [0.421, 4.328, 23.522], [7.419, 1.889, 23.582], [2.171, 4.291, 21.568], [7.441, 10.766, 19.822], [0.703, 3.108, 19.042], [3.921, 7.138, 23.58], [2.211, 1.017, 18.484], [9.17, 9.54, 21.571], [5.672, 1.565, 21.763], [9.374, 9.328, 16.14], [4.364, 9.13, 16.628], [5.669, 6.815, 21.764], [7.576, 8.969, 15.257], [7.42, 10.951, 22.057], [10.152, 9.132, 14.138], [2.172, 8.286, 23.151], [4.489, 2.954, 16.34], [1.016, 3.037, 16.184], [7.563, 1.471, 18.055], [9.169, 1.564, 21.768], [5.928, 10.522, 17.78], [5.671, 3.036, 23.151], [7.32, 8.24, 19.645], [9.17, 3.037, 23.153], [5.67, 8.286, 23.153], [7.419, 7.14, 23.577], [3.865, 10.73, 19.864], [3.345, 7.395, 17.143], [9.109, 8.203, 17.781], [0.421, 1.889, 23.578], [2.172, 3.038, 23.151], [10.702, 7.508, 16.106], [9.133, 2.694, 17.753], [1.874, 9.607, 19.493], [7.419, 5.702, 22.053], [2.066, 6.043, 17.99], [0.421, 5.702, 22.052], [4.174, 10.558, 12.997], [7.35, 5.32, 19.854], [6.083, 2.988, 17.555], [9.094, 9.324, 19.482], [2.173, 6.816, 21.761], [10.665, 6.85, 18.172], [3.916, 9.58, 23.523], [9.17, 4.29, 21.569], [2.262, 4.326, 19.194], [0.304, 10.725, 19.972], [4.523, 6.582, 19.137], [7.482, 2.816, 19.657], [9.297, 7.013, 11.332], [3.29, 7.108, 15.179], [6.978, 6.379, 11.769], [4.985, 10.481, 16.666], [0.434, 5.46, 19.915], [4.265, 8.942, 14.383], [9.389, 10.667, 17.89], [1.023, 4.967, 14.734], [3.293, 1.407, 19.264], [3.318, 3.921, 17.48], [7.087, 10.218, 15.478], [1.047, 7.053, 14.29], [0.512, 3.78, 15.166], [4.97, 3.386, 13.07], [7.915, 11.158, 16.001], [4.776, 3.44, 14.405], [5.741, 10.495, 15.321], [4.979, 6.304, 17.898]]}, "run_times": ["melt and quench of 2 cells with the learned potential PET-MAD, 64 runs (165 atoms): 2,127 to 4,550 s each on 4 vCPUs (AMD EPYC, Intel Xeon).", "r²SCAN relaxation, 126 runs (165 atoms): 375 to 9,217 s each on 16 vCPUs (AMD EPYC, Intel Xeon).", "HSE06 single point, 3 runs (165 atoms): 893 to 955 s each on 16 vCPUs (Intel Xeon).", "r²SCAN relaxation, with no result as it passed its time limit: 21,604 s on 16 vCPUs (Intel Xeon)."]}